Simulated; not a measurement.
{"material": "SrSn₀.₂₅Ti₀.₇₅O₃/La₀.₅Bi₀.₅Ga₀.₇₅Sc₀.₂₅O₃ on NdGaO₃(001)", "family": "junctions of perovskite oxides", "design": {"substrate": "NdGaO3", "face": "001", "first": "SrSn0.25Ti0.75O3", "second": "La0.5Bi0.5Ga0.75Sc0.25O3"}, "junction": "SrSn₀.₂₅Ti₀.₇₅O₃/La₀.₅Bi₀.₅Ga₀.₇₅Sc₀.₂₅O₃ on NdGaO₃(001)", "structure": "perovskite", "substrate": "NdGaO₃", "face": "(001)", "method": {"program": "dft", "version": "0.2.0 for most permittivities and relaxations of superlattices", "settings": "PAW at 520 eV. Each layer is relaxed in r²SCAN as a strained bulk crystal. Its band edges are those of a dielectric-dependent hybrid, which is PBE0 with its share of exact exchange set once to the inverse of the layer's electronic permittivity in r²SCAN. r²SCAN adds the shifts from a finer k-mesh and from spin–orbit coupling. The potentials at the atoms of an r²SCAN superlattice line up the two layers, whose middles are held while the interfaces relax, and the barriers are the mean of its two interfaces'."}, "check_against_measurements": {"summary": "The barrier for holes was compared with five measured junctions (Schafranek et al., 2011; Treske et al., 2015; Baniecki et al., 2017; Kim et al., 2019; Hoffmann et al., 2026), which are too few for a verdict. Two of the five are photoemission values that their authors think 0.3 and 0.4 eV too small, and two more junctions were left out since laboratories disagree. Its mean error was 0.58 eV in a value, more than the measured values' mean size of 0.34 eV, and 0.43 eV in a change between two junctions, which beats predicting no change (0.73 eV) only through one of the five. Two barriers calculated as 1.1 eV were measured as 0.16 and 0.30 eV, and one calculated as −0.54 eV as 0.15 eV. HSE06, which hadn't been chosen beforehand, did better on the same five, with 0.37 eV in a value and 0.16 eV in a change. The barrier for electrons did worse than predicting no change, with a mean error of 1.2 eV on six junctions, whose values were derived from valence offsets and gaps, or from tunnelling fits that their authors call underestimates (Kim et al., 2017 and 2019; Cho et al., 2021). Alloys and the gaps are unchecked.", "properties": {"barrier for holes": {"bar": "missed, with too few cases, an error in a change of 0.43 eV, against a bar of 0.35 and 0.73 for predicting no change, and an error in a value of 0.58 eV, against a bar of 0.17", "least_change_taken_as_resolved": "0.75 eV"}}, "failed": {"barrier for electrons": "an error in a change of 0.83 eV, against a bar of 0.13 and 0.27 for predicting no change"}}, "warnings": "An alloy is one small ordered cell, the interfaces are undoped, and the atoms don't vibrate. Whether a layer could be grown, or would relax its strain, separate or take another structure, is untested. Each bulk layer keeps a centre of inversion, so a ferroelectric is calculated unpolarised. The superlattice's free planes can polarise. In five junctions with a titanate, barring their moves in the plane changed the r²SCAN line-up by up to 0.05 eV. Relaxed in the DFT code's r²SCAN, eleven alloys' lattice constants lay from 0.1% below to 0.8% above the interpolated ones, so an alloy's strains can be out by that much. Two B cations in equal amounts are in rock-salt order, whose gap may be far from a random alloy's. The layers share an AO plane at one interface and a BO₂ plane at the other, and the barriers are the mean of the two. Those planes leave no charge even where the cations' valences differ, so any electron gas is left out.", "definitions": "The barrier for electrons is the second layer's conduction edge less the first's, and that for holes is the first's valence edge less the second's. Of the four methods, the last is the result, and the only one that the check against measurements speaks of. The substrate only sets the lattice in the plane. Strain is positive under tension, against a lattice that in an alloy is interpolated linearly between calculated ones.", "barriers_from_the_first_layer_into_the_second_eV": {"r²SCAN": {"electrons": 1.763, "holes": -0.669}, "HSE06": {"electrons": 1.566, "holes": -0.882}, "dielectric-dependent hybrid": {"electrons": 1.561, "holes": -0.903}, "that hybrid with spin–orbit coupling": {"electrons": 0.866, "holes": -0.904}}, "calculated_alignment": "staggered (type II)", "layers": [{"material": "SrSn₀.₂₅Ti₀.₇₅O₃", "is_an_ordered_model_of_an_alloy": true, "strains_along_the_cell_vectors_in_the_plane_percent": [-1.85, -1.85], "principal_strains_in_the_plane_percent": [-1.85, -1.85], "strain_along_the_growth_percent": 1.8, "mean_bonds_A": {"Sn–O": 2.032, "Ti–O": 1.953}, "mean_B_O_B_angles_degrees": {"in the plane": 164.1, "across the plane": 180.0}, "electronic_permittivity_r2scan": 5.03, "share_of_exact_exchange": 0.199, "orbitals_of_the_edges_r2scan": {"valence": {"O 2p": 0.992}, "conduction": {"Ti 3d": 1.0}}, "gap_eV": {"r²SCAN": 2.522, "HSE06": 3.628, "dielectric-dependent hybrid": 3.9, "that hybrid with spin–orbit coupling": 3.898}, "structure_before_relaxing_A": {"symbols": ["O", "O", "O", "O", "O", "O", "O", "O", "O", "O", "O", "O", "Sn", "Ti", "Ti", "Ti", "Sr", "Sr", "Sr", "Sr"], "cell": [[5.47, 0.0, 0.0], [0.0, 5.47, 0.0], [0.0, 0.0, 7.970718]], "positions": [[1.23075, 1.50425, -0.199253], [3.96575, 1.23075, 0.199253], [1.50425, 4.23925, -0.199253], [4.23925, 3.96575, 0.199253], [0.27352, 0.0, 1.99268], [2.46148, 2.735, 1.99268], [1.23075, 1.50425, 4.184612], [3.96575, 1.23075, 3.786106], [1.50425, 4.23925, 4.184612], [4.23925, 3.96575, 3.786106], [-0.27352, 0.0, 5.978039], [3.00852, 2.735, 5.978039], [0.0, 0.0, 0.0], [2.735, 2.735, 0.0], [0.0, 0.0, 3.985359], [2.735, 2.735, 3.985359], [2.735, 0.0, 1.99268], [0.0, 2.735, 1.99268], [2.735, 0.0, 5.978039], [0.0, 2.735, 5.978039]]}, "structure_after_relaxing_A": {"symbols": ["O", "O", "O", "O", "O", "O", "O", "O", "O", "O", "O", "O", "Sn", "Ti", "Ti", "Ti", "Sr", "Sr", "Sr", "Sr"], "cell": [[5.47, 0.0, 0.0], [0.0, 5.47, 0.0], [5.8e-05, -0.000281, 8.023748]], "positions": [[1.135524, 1.668617, 8.023237], [3.801101, 1.135462, 0.000335], [1.668958, 4.334257, 8.023412], [4.334534, 3.801101, 0.000511], [0.000603, 5.6e-05, 2.058653], [2.734462, 2.734825, 2.022853], [1.483559, 1.252078, 4.01232], [4.217804, 1.483399, 4.011564], [1.252255, 3.98632, 4.012183], [3.9865, 4.217641, 4.011428], [5.469455, -0.000338, 5.965095], [2.735596, 2.734894, 6.000895], [0.0, 0.0, 0.0], [2.735, 2.735, 0.0], [2.9e-05, -0.000141, 4.011874], [2.735029, 2.734859, 4.011874], [2.735014, -0.000155, 2.064596], [6.8e-05, 2.734865, 2.064579], [2.735045, -0.000126, 5.959152], [-1e-05, 2.734854, 5.959168]]}}, {"material": "La₀.₅Bi₀.₅Ga₀.₇₅Sc₀.₂₅O₃", "is_an_ordered_model_of_an_alloy": true, "strains_along_the_cell_vectors_in_the_plane_percent": [-1.46, -1.46], "principal_strains_in_the_plane_percent": [-1.46, -1.46], "strain_along_the_growth_percent": 1.75, "mean_bonds_A": {"Ga–O": 1.988, "Sc–O": 2.071}, "mean_B_O_B_angles_degrees": {"in the plane": 152.6, "across the plane": 155.3}, "electronic_permittivity_r2scan": 5.36, "share_of_exact_exchange": 0.187, "orbitals_of_the_edges_r2scan": {"valence": {"O 2p": 0.82, "Ga 4p": 0.005, "Bi 6s": 0.153}, "conduction": {"O 2s": 0.061, "O 2p": 0.13, "Ga 4s": 0.011, "Ga 4p": 0.016, "Sc 3d": 0.06, "La 5d": 0.062, "La 4f": 0.029, "Bi 6p": 0.625}}, "gap_eV": {"r²SCAN": 3.616, "HSE06": 4.313, "dielectric-dependent hybrid": 4.559, "that hybrid with spin–orbit coupling": 3.86}, "structure_before_relaxing_A": {"symbols": ["O", "O", "O", "O", "O", "O", "O", "O", "O", "O", "O", "O", "Ga", "Ga", "Ga", "Sc", "La", "Bi", "La", "Bi"], "cell": [[5.47, 0.0, 0.0], [0.0, 5.47, 0.0], [0.0, 0.0, 7.92055]], "positions": [[1.23075, 1.50425, -0.197996], [3.96575, 1.23075, 0.197996], [1.50425, 4.23925, -0.197996], [4.23925, 3.96575, 0.197996], [0.273524, 0.0, 1.980137], [2.461476, 2.735, 1.980137], [1.23075, 1.50425, 4.158271], [3.96575, 1.23075, 3.762279], [1.50425, 4.23925, 4.158271], [4.23925, 3.96575, 3.762279], [-0.273524, 0.0, 5.940412], [3.008524, 2.735, 5.940412], [0.0, 0.0, 0.0], [2.735, 2.735, 0.0], [0.0, 0.0, 3.960275], [2.735, 2.735, 3.960275], [2.735, 0.0, 1.980137], [0.0, 2.735, 1.980137], [2.735, 0.0, 5.940412], [0.0, 2.735, 5.940412]]}, "structure_after_relaxing_A": {"symbols": ["O", "O", "O", "O", "O", "O", "O", "O", "O", "O", "O", "O", "Ga", "Ga", "Ga", "Sc", "La", "Bi", "La", "Bi"], "cell": [[5.47, 0.0, 0.0], [0.0, 5.47, 0.0], [-0.021549, -0.040185, 7.988618]], "positions": [[1.117006, 1.551034, 7.636608], [3.875536, 1.144508, 0.27836], [1.572915, 4.285307, 7.710258], [4.331445, 3.878781, 0.35201], [0.388374, 0.156888, 1.963998], [2.283781, 2.757028, 1.932301], [1.051802, 1.567952, 4.355672], [3.855229, 1.032286, 3.739198], [1.593222, 4.397529, 4.24942], [4.396649, 3.861863, 3.632947], [5.060077, -0.197073, 6.02462], [3.164671, 2.672787, 6.056317], [-0.0, -0.0, 0.0], [2.735, 2.735, 0.0], [-0.010774, -0.020093, 3.994309], [2.724226, 2.714907, 3.994309], [2.792498, -0.179433, 1.972406], [-0.009017, 2.498841, 1.954456], [2.655954, 0.139247, 6.016213], [-0.012531, 2.930974, 6.034163]]}}], "superlattice": {"thicknesses_A": {"La₀.₅Bi₀.₅Ga₀.₇₅Sc₀.₂₅O₃": 22.0, "SrSn₀.₂₅Ti₀.₇₅O₃": 26.1}, "atoms_held": [1, 3, 6, 8, 11, 14, 17, 20, 23, 26, 29, 31, 34, 36, 39, 42, 45, 48, 51, 53, 56, 59, 63, 66, 70, 73, 76, 79, 82, 85, 89, 92, 95, 98, 102, 105, 108, 111, 115, 118], "structure_before_relaxing_A": {"symbols": ["O", "O", "O", "O", "O", "O", "O", "O", "O", "O", "O", "O", "O", "O", "O", "O", "O", "O", "O", "O", "O", "O", "O", "O", "O", "O", "O", "O", "O", "O", "O", "O", "O", "Ga", "Ga", "Ga", "Ga", "Ga", "Ga", "Ga", "Ga", "Sc", "Sc", "Sc", "La", "La", "La", "Bi", "Bi", "Bi", "La", "La", "Bi", "Bi", "Bi", "O", "O", "O", "O", "O", "O", "O", "O", "O", "O", "O", "O", "O", "O", "O", "O", "O", "O", "O", "O", "O", "O", "O", "O", "O", "O", "O", "O", "O", "O", "O", "O", "O", "O", "O", "O", "O", "O", "O", "Sn", "Sn", "Sn", "Ti", "Ti", "Ti", "Ti", "Ti", "Ti", "Ti", "Ti", "Ti", "Ti", "Sr", "Sr", "Sr", "Sr", "Sr", "Sr", "Sr", "Sr", "Sr", "Sr", "Sr", "Sr", "Sr"], "cell": [[5.47, 0.0, 0.0], [0.0, 5.47, 0.0], [-0.059071, -0.111422, 48.04588]], "positions": [[1.079484, 1.479797, 47.69387], [1.117006, 1.551034, 7.636608], [1.095457, 1.510849, 15.625226], [3.853987, 1.104323, 8.266978], [3.832438, 1.064138, 16.255596], [1.535393, 4.21407, 47.76752], [1.572915, 4.285307, 7.710258], [1.551366, 4.245122, 15.698876], [4.309896, 3.838596, 8.340628], [4.288347, 3.798411, 16.329246], [0.388374, 0.156888, 1.963998], [0.366825, 0.116703, 9.952616], [0.345276, 0.076518, 17.941234], [2.283781, 2.757028, 1.932301], [2.262232, 2.716843, 9.920919], [2.240683, 2.676658, 17.909537], [1.051802, 1.567952, 4.355672], [1.030253, 1.527767, 12.34429], [1.008704, 1.487582, 20.332908], [3.855229, 1.032286, 3.739198], [3.83368, 0.992101, 11.727816], [3.812131, 0.951916, 19.716434], [1.593222, 4.397529, 4.24942], [1.571673, 4.357344, 12.238038], [1.550124, 4.317159, 20.226656], [4.396649, 3.861863, 3.632947], [4.3751, 3.821678, 11.621565], [4.353551, 3.781493, 19.610183], [5.060077, 5.272927, 6.02462], [5.038528, 5.232742, 14.013238], [3.164671, 2.672787, 6.056317], [3.143122, 2.632602, 14.044935], [3.121573, 2.592417, 22.033553], [-0.0, 0.0, -0.0], [5.448451, 5.429815, 7.988618], [5.426902, 5.38963, 15.977236], [2.713451, 2.694815, 7.988618], [2.691902, 2.65463, 15.977236], [5.459226, 5.449907, 3.994309], [5.437677, 5.409722, 11.982927], [5.416128, 5.369537, 19.971545], [2.724226, 2.714907, 3.994309], [2.702677, 2.674722, 11.982927], [2.681128, 2.634537, 19.971545], [2.792498, 5.290567, 1.972406], [2.770949, 5.250382, 9.961024], [2.7494, 5.210197, 17.949642], [5.460983, 2.498841, 1.954456], [5.439434, 2.458656, 9.943074], [5.417885, 2.418471, 17.931692], [2.655954, 0.139247, 6.016213], [2.634405, 0.099062, 14.004831], [5.457469, 2.930974, 6.034163], [5.43592, 2.890789, 14.022781], [5.414371, 2.850604, 22.011399], [1.076221, 1.558319, 23.974126], [1.076279, 1.558038, 31.997874], [1.076337, 1.557757, 40.021622], [3.741856, 1.024883, 23.974972], [3.741914, 1.024602, 31.99872], [3.741972, 1.024321, 40.022468], [3.801101, 1.135462, 0.000335], [1.609655, 4.223959, 23.974301], [1.609713, 4.223678, 31.998049], [1.609771, 4.223397, 40.021797], [4.275289, 3.690522, 23.975148], [4.275347, 3.690241, 31.998896], [4.275405, 3.68996, 40.022644], [4.334534, 3.801101, 0.000511], [5.411358, 5.359477, 26.03329], [5.411416, 5.359196, 34.057038], [5.411474, 5.358915, 42.080786], [2.675217, 2.624246, 25.99749], [2.675275, 2.623965, 34.021238], [2.675333, 2.623684, 42.044986], [1.424314, 1.141499, 27.986957], [1.424372, 1.141218, 36.010705], [1.42443, 1.140937, 44.034453], [4.158559, 1.37282, 27.986201], [4.158617, 1.372539, 36.009949], [4.158675, 1.372258, 44.033697], [1.19301, 3.875741, 27.98682], [1.193068, 3.87546, 36.010568], [1.193126, 3.875179, 44.034316], [3.927255, 4.107062, 27.986065], [3.927313, 4.106781, 36.009813], [3.927371, 4.1065, 44.033561], [5.410152, 5.359364, 21.915984], [5.41021, 5.359083, 29.939732], [5.410268, 5.358802, 37.96348], [5.410326, 5.358521, 45.987228], [2.676351, 2.624315, 29.975532], [2.676409, 2.624034, 37.99928], [2.676467, 2.623753, 46.023028], [5.410755, 5.359421, 23.974637], [5.410813, 5.35914, 31.998385], [5.410871, 5.358859, 40.022133], [2.675755, 2.624421, 23.974637], [2.675813, 2.62414, 31.998385], [2.675871, 2.623859, 40.022133], [2.735, 2.735, 0.0], [5.410784, 5.35928, 27.986511], [5.410842, 5.358999, 36.010259], [5.4109, 5.358718, 44.034007], [2.675784, 2.62428, 27.986511], [2.675842, 2.623999, 36.010259], [2.6759, 2.623718, 44.034007], [2.675769, 5.359266, 26.039233], [2.675827, 5.358985, 34.062981], [2.675885, 5.358704, 42.086729], [5.410823, 2.624286, 26.039216], [5.410881, 2.624005, 34.062964], [5.410939, 2.623724, 42.086712], [2.675742, 5.359576, 21.910041], [2.6758, 5.359295, 29.933789], [2.675858, 5.359014, 37.957537], [2.675916, 5.358733, 45.981285], [5.410745, 2.624275, 29.933805], [5.410803, 2.623994, 37.957553], [5.410861, 2.623713, 45.981301]]}, "structure_after_relaxing_A": {"symbols": ["O", "O", "O", "O", "O", "O", "O", "O", "O", "O", "O", "O", "O", "O", "O", "O", "O", "O", "O", "O", "O", "O", "O", "O", "O", "O", "O", "O", "O", "O", "O", "O", "O", "Ga", "Ga", "Ga", "Ga", "Ga", "Ga", "Ga", "Ga", "Sc", "Sc", "Sc", "La", "La", "La", "Bi", "Bi", "Bi", "La", "La", "Bi", "Bi", "Bi", "O", "O", "O", "O", "O", "O", "O", "O", "O", "O", "O", "O", "O", "O", "O", "O", "O", "O", "O", "O", "O", "O", "O", "O", "O", "O", "O", "O", "O", "O", "O", "O", "O", "O", "O", "O", "O", "O", "O", "Sn", "Sn", "Sn", "Ti", "Ti", "Ti", "Ti", "Ti", "Ti", "Ti", "Ti", "Ti", "Ti", "Sr", "Sr", "Sr", "Sr", "Sr", "Sr", "Sr", "Sr", "Sr", "Sr", "Sr", "Sr", "Sr"], "cell": [[5.47, 0.0, 0.0], [0.0, 5.47, 0.0], [-0.059071, -0.111422, 48.04588]], "positions": [[1.117205, 1.432841, 47.890251], [1.117006, 1.551034, 7.636608], [1.070596, 1.528019, 15.653196], [3.853987, 1.104323, 8.266978], [3.814394, 1.059368, 16.226148], [1.500335, 4.155481, 47.903408], [1.572915, 4.285307, 7.710258], [1.539944, 4.250283, 15.696154], [4.309896, 3.838596, 8.340628], [4.268585, 3.812233, 16.311171], [0.309562, 0.178926, 1.972071], [0.366825, 0.116703, 9.952616], [0.299323, 0.089698, 17.905029], [2.355544, 2.713778, 1.936649], [2.262232, 2.716843, 9.920919], [2.268958, 2.662869, 17.885526], [1.005304, 1.60503, 4.275624], [1.030253, 1.527767, 12.34429], [0.938551, 1.548951, 20.172863], [3.810953, 0.995931, 3.762991], [3.83368, 0.992101, 11.727816], [3.803143, 0.951598, 19.703716], [1.609042, 4.419075, 4.208256], [1.571673, 4.357344, 12.238038], [1.5491, 4.332168, 20.088261], [4.414094, 3.840397, 3.667651], [4.3751, 3.821678, 11.621565], [4.398024, 3.738035, 19.764312], [5.074435, 5.274346, 6.021493], [5.038528, 5.232742, 14.013238], [3.156334, 2.671034, 6.05461], [3.143122, 2.632602, 14.044935], [3.039738, 2.663101, 22.028849], [0.010134, -0.048682, -0.051336], [5.448451, 5.429815, 7.988618], [5.402896, 5.380751, 15.952108], [2.713451, 2.694815, 7.988618], [2.705503, 2.663315, 15.966087], [5.442345, 5.440348, 3.992932], [5.437677, 5.409722, 11.982927], [5.43047, 5.394161, 19.918549], [2.75114, 2.722615, 3.989224], [2.702677, 2.674722, 11.982927], [2.632244, 2.631467, 19.963641], [2.804359, 5.306053, 1.927957], [2.770949, 5.250382, 9.961024], [2.73524, 5.216515, 17.942776], [5.575262, 2.435772, 1.943095], [5.439434, 2.458656, 9.943074], [5.468752, 2.375976, 17.902949], [2.65165, 0.137075, 6.003965], [2.634405, 0.099062, 14.004831], [5.44562, 2.936925, 6.011973], [5.43592, 2.890789, 14.022781], [5.263787, 2.910829, 21.759523], [1.137818, 1.553314, 23.806263], [1.076279, 1.558038, 31.997874], [1.072152, 1.561795, 40.002429], [3.778973, 1.071486, 24.160719], [3.741914, 1.024602, 31.99872], [3.73882, 1.027758, 40.038195], [3.910037, 1.181631, 0.142337], [1.611333, 4.233957, 23.945036], [1.609713, 4.223678, 31.998049], [1.612551, 4.223173, 40.004907], [4.271171, 3.747009, 24.199353], [4.275347, 3.690241, 31.998896], [4.267508, 3.688344, 40.041549], [4.238177, 3.920056, 0.220755], [5.556136, 5.41835, 26.064551], [5.411416, 5.359196, 34.057038], [5.463318, 5.356812, 42.09434], [2.560301, 2.619135, 26.032085], [2.675275, 2.623965, 34.021238], [2.615318, 2.612262, 42.058661], [1.422097, 1.162762, 28.077445], [1.424372, 1.141218, 36.010705], [1.401764, 1.155267, 44.124674], [4.142969, 1.350841, 27.969042], [4.158617, 1.372539, 36.009949], [4.13802, 1.361848, 43.99685], [1.223908, 3.896681, 28.050161], [1.193068, 3.87546, 36.010568], [1.201262, 3.87814, 44.112187], [3.969443, 4.07884, 27.944309], [3.927313, 4.106781, 36.009813], [3.918542, 4.090868, 43.982898], [5.163985, 5.186073, 21.958487], [5.377052, 5.356008, 29.950082], [5.410268, 5.358802, 37.96348], [5.265181, 5.319419, 46.013492], [2.71368, 2.637625, 29.991698], [2.676409, 2.624034, 37.99928], [2.81199, 2.613115, 46.046397], [5.419296, 5.401614, 24.000221], [5.410813, 5.35914, 31.998385], [5.409585, 5.35759, 40.041703], [2.704743, 2.660408, 24.058427], [2.675813, 2.62414, 31.998385], [2.664914, 2.623193, 39.992065], [2.708405, 2.710885, -0.117127], [5.430575, 5.356552, 27.997216], [5.410842, 5.358999, 36.010259], [5.391811, 5.358859, 44.107858], [2.67504, 2.614718, 28.017305], [2.675842, 2.623999, 36.010259], [2.67441, 2.626309, 43.98205], [2.698235, 5.345813, 26.076566], [2.675827, 5.358985, 34.062981], [2.665763, 5.361896, 42.102962], [5.431434, 2.61419, 26.068346], [5.410881, 2.624005, 34.062964], [5.406744, 2.624103, 42.105732], [2.609112, 5.519275, 21.972214], [2.688759, 5.350159, 29.942833], [2.675858, 5.359014, 37.957537], [2.6596, 5.364246, 46.012875], [5.410603, 2.621831, 29.940449], [5.410803, 2.623994, 37.957553], [5.402121, 2.631699, 46.02661]]}}, "run_times": ["r²SCAN relaxation of a strained layer in the DFT code, 4 runs (20 atoms): 47 to 133 s each on 16 vCPUs (AMD EPYC, Intel Xeon).", "r²SCAN bands and permittivity of a strained layer in the DFT code, 2 runs (20 atoms): 223 to 226 s each on 16 vCPUs (Intel Xeon).", "r²SCAN, HSE06, dielectric-dependent hybrid and spin–orbit levels of a strained layer in the DFT code, 2 runs (20 atoms): 286 to 342 s each on 16 vCPUs (Intel Xeon).", "r²SCAN relaxation of the superlattice (120 atoms): 539 s on 16 vCPUs (Intel Xeon)."]}